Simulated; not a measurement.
{"formula": "HgZnS2", "space_group": "P-4m2", "property": "Seebeck coefficient against doping and temperature", "of": {"carriers": "holes"}, "method": {"name": "Boltzmann equation at a constant relaxation time, on HSE06's bands with spin–orbit coupling, as our own script fitted them to its levels and r²SCAN's", "program": "The DFT code and BoltzTraP2 26.3.1", "known_error": "In our tests on 16 doped crystals with gaps under 1 eV in r²SCAN, it missed 66 measured coefficients by 20 μV/K in the median, and nine in ten by under 70."}, "notes": ["BoltzTraP2 interpolated the bands from 202 k-points that symmetry leaves distinct, and misses further points near the edges by about 1 meV.", "Each mass is that of one parabolic band with as many holes and the same conductivity or Seebeck coefficient.", "The values without an axis are for grains of all orientations side by side.", "While one sign of carrier conducts, the coefficient depends on how the relaxation time changes with energy, and not on its length. The second set of values has scattering in proportion to the density of states, which in doped crystals missed measurements by more, nearly always falling short, and sometimes had the wrong sign.", "Doping only moves the Fermi level in the static crystal's bands, which is crude at 10²¹ per cm³. Phonon drag and polarons are left out, and whether the crystal can be so doped or so heated isn't calculated."], "caution": "Some of these results are doubtful; see the notes after them.", "structure": {"cell": {"a": 3.963, "c": 5.744}, "sites": [["Hg", "1a", 0, 0, 0], ["Zn", "1c", 0.5, 0.5, 0.5], ["S", "2g", 0, 0.5, 0.28]], "relaxed_in": "r²SCAN", "starting_structure": "a calculated one from the Open Quantum Materials Database"}, "values": {"net_doping_per_cm3": [1e+18, 1e+19, 1e+20, 1e+21], "seebeck_coefficient_microvolt_per_K": {"300 K": [520, 324, 145, 51], "600 K": [621, 424, 234, 99], "900 K": [690, 492, 300, 142]}, "seebeck_coefficient_with_scattering_by_density_of_states_microvolt_per_K": {"300 K": [466, 271, 98, 17], "600 K": [555, 357, 168, 40], "900 K": [610, 413, 221, 68]}, "seebeck_coefficient_by_axis_microvolt_per_K": {"a": {"300 K": [521, 325, 145, 48], "600 K": [620, 422, 232, 96], "900 K": [688, 490, 298, 142]}, "c": {"300 K": [518, 322, 144, 56], "600 K": [624, 427, 238, 105], "900 K": [695, 497, 304, 144]}}, "conductivity_over_relaxation_time_1e18_per_ohm_m_s": {"300 K": [0.041, 0.41, 4.0, 31], "600 K": [0.037, 0.37, 3.6, 31], "900 K": [0.034, 0.34, 3.3, 29]}, "conductivity_over_relaxation_time_by_axis_1e18_per_ohm_m_s": {"a": {"300 K": [0.043, 0.43, 4.1, 31], "600 K": [0.039, 0.38, 3.7, 31], "900 K": [0.035, 0.35, 3.4, 30]}, "c": {"300 K": [0.039, 0.39, 3.7, 31], "600 K": [0.035, 0.35, 3.4, 31], "900 K": [0.033, 0.33, 3.2, 29]}}, "undoped_seebeck_coefficient_microvolt_per_K": {"900 K": -553}, "undoped_seebeck_coefficient_with_scattering_by_density_of_states_microvolt_per_K": {"900 K": -847}, "undoped_seebeck_coefficient_by_axis_microvolt_per_K": {"a": {"900 K": -555}, "c": {"900 K": -548}}, "undoped_conductivity_over_relaxation_time_1e18_per_ohm_m_s": {"900 K": 0.00042}, "undoped_conductivity_over_relaxation_time_by_axis_1e18_per_ohm_m_s": {"a": {"900 K": 0.00043}, "c": {"900 K": 0.00039}}, "undoped_carriers_of_each_sign_per_cm3": {"900 K": 2100000000000000.0}, "fermi_level_below_the_valence_band_top_eV": {"300 K": [-0.09, -0.03, 0.05, 0.24], "600 K": [-0.24, -0.12, 0.01, 0.22], "900 K": [-0.42, -0.24, -0.05, 0.19]}, "conductivity_mass_in_electron_masses": {"300 K": [0.68, 0.68, 0.71, 0.9], "600 K": [0.75, 0.76, 0.78, 0.92], "900 K": [0.83, 0.83, 0.85, 0.96]}, "seebeck_mass_in_electron_masses": {"300 K": [1.2, 1.2, 1.2, 1.7], "600 K": [1.3, 1.3, 1.4, 1.8], "900 K": [1.5, 1.5, 1.6, 1.9]}, "highest_power_factor_over_relaxation_time_1e10_W_per_m_K2_s": {"300 K": 8.4, "600 K": 30, "900 K": 60}, "doping_at_that_power_factor_per_cm3": {"300 K": 1e+20, "600 K": 1e+21, "900 K": 1e+21}, "seebeck_coefficient_at_that_power_factor_microvolt_per_K": {"300 K": 135, "600 K": 99, "900 K": 142}, "with_a_coefficient_of_at_least_100_microvolt_per_K": {"highest_power_factor_over_relaxation_time_1e10_W_per_m_K2_s": {"600 K": 30}, "doping_at_that_power_factor_per_cm3": {"600 K": 1e+21}, "seebeck_coefficient_at_that_power_factor_microvolt_per_K": {"600 K": 101}}, "gap_of_these_bands_eV": 1.54}, "ground_state": {"method": "r²SCAN", "program": "dft", "energy_above_hull_meV_per_atom": 34, "magnetic_order": "none"}, "notes_on_the_results": {"notes": ["The bands are r²SCAN's, corrected by a fit to HSE06's own levels at 64 k-points. Near the edges the fit misses a point that is left out of it by about 4 meV, on average.", "The bands have a gap of 1.54 eV, against a gap of 0.89 eV in r²SCAN with spin–orbit coupling.", "Within 0.3 eV of their top, the valence bands have maxima at Γ (one valley, shared by 2 bands).", "The undoped values hang on the gap, and the coefficient above all on the assumption that electrons and holes have the same relaxation time. At 900 K they hold only for a perfect crystal, since a real one's defects can outnumber so few carriers. At 900 K the coefficient can be tens of μV/K off, since the sums count no state over 18 kT from the Fermi level. At 300 and 600 K the gap is too wide for the sums to give them.", "The highest power factor is sought among the dopings of 10¹⁷ to 10²¹ per cm³ that give the coefficient the carriers' own sign, and leave the Fermi level within 0.5 eV of the gap. At 600 and 900 K it is still rising at one of those limits. At 600 K its coefficient is under 100 μV/K in size, so the carriers' own conduction of heat would leave a poor thermoelectric.", "The remaining notes are on the crystal's structure and ground state.", "Learned potentials relaxed some other structures of this formula and put them higher, and DFT didn't calculate them, so one may still be lower.", "Without spin–orbit coupling, a narrow gap in r²SCAN of a compound of Sb, Te, Hg or Tl can be too wide as well as too narrow."]}, "run_times": {"this_property": ["r²SCAN+SOC single point with band energies, 5 runs (4 atoms, 192 k-points): from 12 s (bands at 12 k-points) to 25 s (bands at 54 k-points) on 4 vCPUs (AMD EPYC), summing to 94 s.", "r²SCAN+SOC single point with band energies (4 atoms, 192 k-points, bands at 95 k-points): 10 s on 16 vCPUs (AMD EPYC).", "Gaussian-process model of a hybrid's correction to the bands, 3 runs: 1 to 2 s each on 4 vCPUs (AMD EPYC), summing to 4 s.", "HSE06+SOC single point with band energies, 2 runs (4 atoms, 72 k-points, light settings): 58 s (bands at 20 k-points) and 59 s (bands at 28 k-points) on 16 vCPUs (AMD EPYC).", "BoltzTraP2, band interpolation and Boltzmann transport (4 atoms, 8 bands, 202 irreducible k-points): 16 s on 4 vCPUs (AMD EPYC).", "BoltzTraP2, band interpolation and search for valleys (4 atoms, 8 bands, 202 irreducible k-points): 19 s on 4 vCPUs (AMD EPYC).", "Together these used 43 vCPU-minutes."]}}